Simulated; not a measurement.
{"formula": "PuCoC2", "space_group": "Amm2", "property": "electric field gradients and quadrupole couplings", "method": {"name": "r²SCAN", "program": "dft", "known_error": "In our tests on 74 crystals, none a known magnet or with a U, 83 quadrupole couplings lay typically 10% from the measured ones, but small ones can be far off, and in four salts with nearly degenerate d orbitals Fe's Mössbauer splittings were mostly 1.6 to 3 times too large."}, "notes": ["The gradients are for atoms at rest. Vzz is the tensor's principal value of largest size. A coupling is the size of eQVzz/h, for the isotope's tabulated quadrupole moment Q (Stone, IAEA, INDC(NDS)-0833, 2021).", "Spin–orbit coupling is left out, which can move the gradients at and beside Pu. In our tests it moved some heavy elements' by next to nothing, and Bi's in Bi₂Se₃ by over half.", "The gradients are those of the magnetic state, whose order, uneven filling of the orbitals or slight distortion can give a site a gradient or an asymmetry that the structure's symmetry forbids. Where it makes a site's atoms differ, the largest is given. An NQR line leaves out the hyperfine field of that order, which would split it.", "The remaining notes are on the crystal's structure and ground state.", "The crystal lies 6 meV per atom above another structure of this formula, one built by analogy with a form of CeCoC₂, in space group Cc.", "A real form can lie above another if it is made at high pressure or temperature. DFT can also misrank two forms, as r²SCAN puts rutile above anatase, and hcp Co above bcc.", "r²SCAN puts the magnetic metals Cr, Fe and Co too low in energy beside many of their compounds, so one that has been made can seem unstable, most of all where that element is among its competing phases.", "A partly filled 5f shell has several states in r²SCAN, and a calculation can end in one that is up to 0.1 eV per atom above the lowest, with another gap and another ranking of the magnetic orders. In our tests, r²SCAN's volumes for metals with moments on plutonium ran from 6% too small to 10% too large.", "The ground state's moments on plutonium are the spins alone, without the orbital moments that spin–orbit coupling brings. The real moments on plutonium, and their order, may be quite different, and in many such metals they vanish.", "DFT can miss strong correlation in the 5f bands of plutonium, so the real states at the Fermi level may be quite different.", "r²SCAN can give a metal moments that are too large, or that the real one lacks, and can choose the wrong order."], "caution": "Some of these results are doubtful; see the notes after them.", "structure": {"cell": {"a": 3.672, "b": 4.561, "c": 5.873}, "sites": [["Pu", "2a", 0, 0, 0], ["Co", "2b", 0.5, 0, 0.3854], ["C", "4e", 0.5, 0.1534, 0.6937]], "relaxed_in": "r²SCAN", "starting_structure": "a calculated one from the Materials Project"}, "values": {"sites": {"Pu": {"Vzz_1e21_V_per_m2": null}, "Co": {"Vzz_1e21_V_per_m2": 7.61, "asymmetry": 0.39, "Vzz_axis": "along a", "isotope": "59Co", "quadrupole_coupling_size_MHz": 77.3, "highest_NQR_line_MHz": 16.3}, "C": {"Vzz_1e21_V_per_m2": 2.08, "asymmetry": 0.99}}}, "ground_state": {"method": "r²SCAN", "program": "dft", "energy_above_hull_meV_per_atom": 6, "magnetic_order": "antiferromagnetic"}, "notes_on_the_results": {"notes": ["In 10²¹ V/m², Vzz comes out as −7.1 (asymmetry 0.17) at Pu. That isn't given as a value, since the f shell may be partly filled, and this calculation can't be relied on for which of its orbitals are filled.", "By Löwdin's projections, Co's d orbitals hold 7.77 electrons, and dxy + dx²−y² − (dxz + dyz)/2 − dz² is −0.30, with z along the axis of Vzz. These counts move charge from anions to cations, so they compare only between sites with like neighbours, and to about 0.03 electron. A positive imbalance makes Vzz more positive, but uneven p orbitals, which aren't counted, often outweigh it.", "At C, a coarser mesh of k-points may change the gradient by up to a quarter, or by 0.04 × 10²¹ V/m² where it is small.", "Where the asymmetry is near 1, Vzz's sign and axis say little.", "The remaining notes are on the crystal's structure and ground state.", "Spin–orbit coupling takes the ground state's density of states at the Fermi level from 0.32 to 0.70 per eV per atom. So large a change may come from a sharp peak, and is then unreliable."]}, "run_times": {"this_property": ["r²SCAN single point with electric field gradients, 2 runs (8 atoms, spin-polarised): 69 s (2,016 k-points) and 2.2 min (3,888 k-points) on 16 vCPUs (AMD EPYC).", "r²SCAN single point (8 atoms, 980 k-points, spin-polarised): 44 s on 16 vCPUs (AMD EPYC).", "Together these used 66 vCPU-minutes."]}}